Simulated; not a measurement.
{"formula": "KV3O6(SeO3)2", "space_group": "P6_3", "property": "orbital make-up of the electronic states", "method": {"name": "r²SCAN, with Löwdin's projections of the states", "program": "our DFT code", "known_error": "In our tests on 61 crystals, our DFT code and VASP agreed within 0.05 eV on a centre and 1 point on a share nine times in ten, but another choice of orbitals often changes a share by 10 to 60% of itself, and typically moves a centre by 0.1 eV, or by 0.3 for an early metal's d and 0.7 for a metal's p."}, "notes": ["Our DFT code projects the states on free atoms' orbitals, made orthogonal by Löwdin's method, and our own script averages over energy, so counts and shares are approximate.", "A shell's centre is the mean energy of the middle 80% of its filled states, over all its element's atoms, and its marks are the means around their 10% and 90% points. Its count includes its share of the bonds, so a formally empty shell has one too.", "What a shell has below the lowest energy that is counted, as in the 2s bands of N, O and F, is left out, so its count can be short.", "Energies are from the valence-band top, and states are counted down to −12 eV, or −17 for K 3p. A shell may have gaps between its marks, so its centre is a mean and needn't be a level. Weight in a distant band can pull a mark far out, and the centre too.", "The shares of the highest filled and the lowest empty state are means over any states that are degenerate with them. Those within 0.3 eV can differ, since a flatter band nearby can outweigh that state.", "The rest of the states lies in shells that aren't named, such as most elements' outer s, or in no orbital, as between the atoms. Most metals' empty p shells aren't projected on, so their neighbours' counts and shares take in part of that weight.", "These states are calculated without spin–orbit coupling, which would split Se 4p.", "The remaining notes are on the crystal's structure and ground state.", "In a chromate or an alkali metal's vanadate, the gap in r²SCAN can be too wide, as four were by 15 to 23% in our tests."], "caution": "The crystal's structure or ground state is in some doubt; see the notes after the results.", "values": {"filled_shells": {"K 3p": {"electrons_per_atom": 6.0, "centre_eV": -11.51, "lower_mark_eV": -11.5, "upper_mark_eV": -11.5}, "V 3d": {"electrons_per_atom": 2.9, "centre_eV": -3.17, "lower_mark_eV": -5.2, "upper_mark_eV": -1.3}, "Se 4p": {"electrons_per_atom": 2.0, "centre_eV": -4.7, "lower_mark_eV": -6.2, "upper_mark_eV": -1.4}, "O 2p": {"electrons_per_atom": 4.8, "centre_eV": -2.47, "lower_mark_eV": -5.5, "upper_mark_eV": -0.6}}, "shares_within_0.3_eV_of_the_valence_band_top_percent": {"O 2p": 97, "V 3d": 1, "the rest": 1}, "shares_within_0.3_eV_of_the_conduction_band_bottom_percent": {"V 3d": 71, "O 2p": 23, "Se 4p": 2, "the rest": 3}, "shares_of_the_highest_filled_state_percent": {"O 2p": 97, "V 3d": 1, "the rest": 1}, "shares_of_the_lowest_empty_state_percent": {"V 3d": 75, "O 2p": 21, "Se 4p": 2, "the rest": 3}}, "structure": {"cell": {"a": 7.089, "c": 11.577}, "sites": [["K", "2b", "1/3", "2/3", -0.0445], ["V", "6c", 0.1225, 0.3336, 0.318], ["Se", "2a", 0, 0, 0.0982], ["Se", "2b", "1/3", "2/3", 0.5422], ["O", "6c", 0.0798, 0.5383, 0.2932], ["O", "6c", 0.1184, 0.8666, 0.1622], ["O", "6c", 0.1228, 0.8704, 0.8505], ["O", "6c", 0.198, 0.7825, 0.4795]], "relaxed_in": "r²SCAN", "starting_structure": "a measured one from the Crystallography Open Database"}, "ground_state": {"method": "r²SCAN", "program": "our DFT code", "energy_above_hull_meV_per_atom": 0, "magnetic_order": "none"}, "notes_on_the_results": {"notes": ["The highest energy at which K 3p holds most of the states is −11.48 eV, and the next band begins 0.25 eV above that.", "The remaining notes are on the crystal's structure and ground state.", "The crystal's relaxation moved far from the starting structure."]}, "run_times": {"this_property": ["Our DFT code, r²SCAN single point with density of states (36 atoms, 48 k-points, 405-point k-mesh for the density of states): 71 s on 16 vCPUs (AMD EPYC)."]}}